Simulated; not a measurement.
{"formula": "V6O7F5", "space_group": "P1", "property": "electronic permittivity and Born charges", "method": {"name": "HSE06 perturbation theory, with the ions held, on the structure from r²SCAN+U (U = 1 eV on V), in its magnetic order", "program": "dft", "known_error": "In our tests of HSE06 on 15 magnetic insulators, beside four in which it gave no value or didn't finish, the electronic permittivity was typically 6% from the measured one, and no crystal's mean error was much over 10%, except in two compounds of Eu, whose values were 20 and 51% too high."}, "notes": ["The indices and the reflectance, at normal incidence, hold well below the gap and above the vibrations, and the polarisability is by Clausius and Mossotti's relation. A single permittivity is a mean over directions, and the single index and the reflectance follow from the mean electronic permittivity. The principal indices are listed lowest first, and the birefringence is their spread.", "Tensors have x along a and y in the plane of a and b, and a Born tensor is that of the atom at its site's listed position, with a row for each direction of the field. An element's sites are numbered in the structure's order.", "The structure's stability wasn't tested in HSE06.", "The remaining notes are on the crystal's structure and ground state.", "In our tests on oxides, the gap in r²SCAN with a U missed measured ones by 0.5 eV on average, and was about as often too wide as too narrow.", "r²SCAN+U can choose the wrong magnetic order, or give one to a crystal that really has none."], "caution": "Some of these results are doubtful; see the notes after them.", "structure": {"cell": {"a": 4.582, "b": 5.531, "c": 7.644, "alpha": 87.08, "beta": 89.19, "gamma": 89.37}, "sites": [["V", "1a", 0, 0, 0], ["V", "1a", -0.001, 0.6703, 0.3307], ["V", "1a", 0.4433, 0.1926, 0.3404], ["V", "1a", 0.4779, 0.5122, 0.9918], ["V", "1a", 0.4871, 0.8647, 0.6866], ["V", "1a", 0.9447, 0.3292, 0.6533], ["O", "1a", 0.1658, 0.973, 0.2375], ["O", "1a", 0.261, 0.1522, 0.5789], ["O", "1a", 0.2864, 0.8094, 0.9004], ["O", "1a", 0.2848, 0.4752, 0.2252], ["O", "1a", 0.6903, 0.5422, 0.7732], ["O", "1a", 0.7754, 0.3831, 0.4357], ["O", "1a", 0.7813, 0.0541, 0.7739], ["F", "1a", 0.1761, 0.311, 0.9002], ["F", "1a", 0.1859, 0.6456, 0.5685], ["F", "1a", 0.6755, 0.204, 0.1012], ["F", "1a", 0.6684, 0.8812, 0.4384], ["F", "1a", 0.7791, 0.7062, 0.1015]], "relaxed_in": "r²SCAN+U (U = 1 eV on V)", "starting_structure": "a calculated one from the Materials Project"}, "values": {"electronic_permittivity": 4.91, "refractive_index": 2.22, "principal_refractive_indices": [2.021, 2.253, 2.361], "birefringence": 0.34, "reflectance_below_the_gap": 0.143, "electronic_polarisability_Å3_per_formula_unit": 26.1, "electronic_permittivity_tensor": [[4.89, -0.53, -0.52], [-0.53, 4.83, -0.16], [-0.52, -0.16, 5.02]], "born_charges_e": [{"site": "V1", "mean": 3.64, "tensor": [[3.46, -0.94, 0.04], [-0.81, 2.9, -0.06], [0.06, 0.33, 4.57]]}, {"site": "V2", "mean": 3.72, "tensor": [[3.26, -0.12, -0.91], [-0.07, 4.62, -0.34], [-0.91, -0.86, 3.28]]}, {"site": "V3", "mean": 3.97, "tensor": [[3.67, 0.89, 0.23], [0.52, 4.11, -0.31], [1.07, -0.26, 4.14]]}, {"site": "V4", "mean": 4.04, "tensor": [[3.6, 0.33, -0.75], [0.01, 3.33, -0.11], [-0.59, -0.29, 5.18]]}, {"site": "V5", "mean": 3.66, "tensor": [[3.96, 0.6, 0.45], [0.48, 3.56, -0.31], [-0.37, -0.17, 3.47]]}, {"site": "V6", "mean": 5.15, "tensor": [[5.5, -1.26, -1.02], [-1.47, 4.97, 0.06], [-1.21, 0.38, 4.98]]}, {"site": "O1", "mean": -2.59, "tensor": [[-1.57, -0.65, -0.21], [-1.3, -3.14, 0.13], [-0.77, 0.13, -3.08]]}, {"site": "O2", "mean": -2.29, "tensor": [[-2.84, 1.08, 0.64], [0.98, -1.89, 0.29], [0.6, 0.25, -2.13]]}, {"site": "O3", "mean": -2.31, "tensor": [[-2.09, 0.84, 0.76], [0.52, -2.14, 0.57], [1.08, 0.06, -2.69]]}, {"site": "O4", "mean": -2.57, "tensor": [[-1.9, 0.4, 0.9], [1.04, -2.59, 0.39], [0.46, 0.75, -3.22]]}, {"site": "O5", "mean": -2.92, "tensor": [[-2.87, 1.49, 1.4], [1.88, -3.07, -0.9], [1.5, -0.94, -2.81]]}, {"site": "O6", "mean": -2.44, "tensor": [[-2.54, -0.94, -0.71], [-0.54, -1.86, 0.6], [-0.57, 0.35, -2.91]]}, {"site": "O7", "mean": -2.28, "tensor": [[-2.65, -1.31, -0.71], [-0.73, -2.22, 0.41], [-0.12, 0.69, -1.96]]}, {"site": "F1", "mean": -1.33, "tensor": [[-1.33, -0.48, -0.48], [-0.66, -1.4, -0.08], [-0.18, 0.04, -1.26]]}, {"site": "F2", "mean": -1.39, "tensor": [[-1.27, -0.56, -0.19], [-0.64, -1.5, -0.08], [-0.38, -0.08, -1.41]]}, {"site": "F3", "mean": -1.38, "tensor": [[-1.5, 0.62, 0.54], [0.68, -1.25, -0.15], [0.39, -0.09, -1.41]]}, {"site": "F4", "mean": -1.4, "tensor": [[-1.47, 0.65, 0.38], [0.54, -1.4, -0.13], [0.41, -0.17, -1.34]]}, {"site": "F5", "mean": -1.29, "tensor": [[-1.41, -0.64, -0.37], [-0.42, -1.05, 0], [-0.48, -0.12, -1.41]]}]}, "ground_state": {"method": "r²SCAN+U", "program": "dft", "energy_above_hull_meV_per_atom": 29, "magnetic_order": "ferromagnetic"}, "notes_on_the_results": {"notes": ["Where the gap without exact exchange is narrow or closed, as it is here, HSE06's electronic permittivity can be far off."]}, "run_times": {"this_property": ["HSE06 single point (18 atoms, 48 k-points, spin-polarised): 45 min on 16 vCPUs (Intel Xeon).", "HSE06 DFPT permittivity and Born charges with their ground state (18 atoms, 48 k-points, further k-points of its own for the field's response, spin-polarised): 15 min on 32 vCPUs (Intel Xeon).", "Together these used 20 vCPU-hours."]}}